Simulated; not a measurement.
{"formula": "La4Si2O7S3", "space_group": "I4_1/amd", "property": "point defect", "of": {"defect": "La vacancy", "site": ["La", "16h", 0, 0.0124, 0.3424]}, "method": {"name": "DD-RSH-CAM supercell at one k-point, with the atoms held where r²SCAN left them after a search in PBEsol, and corrected for its size", "program": "VASP 6.6.1, with our DFT code for the band gap and the permittivities, and pydefect 0.10.1 for the correction"}, "notes": ["At a charge of −1 or above, the vacancy's holes can bond the anions around it in many ways. So further starting structures brought those anions together, or moved one towards the empty site. The most promising new structures, if any, were also relaxed in r²SCAN, and count where it finds them clearly lower. A still lower one isn't ruled out. Much of the conduction-band bottom lies on La, whose 4f levels r²SCAN misplaces, so the defect's levels are less sure than usual.", "Only the nearest neighbours are listed, so longer bonds may be left out.", "The remaining notes are on the crystal's structure and ground state.", "The gap in r²SCAN is typically 20 to 30% too narrow, by our tests."], "caution": "Some of these results are doubtful; see the notes after them.", "structure": {"origin_choice": 2, "cell": {"a": 12.159, "c": 14.443}, "sites": [["La", "16g", 0.1709, 0.4209, 0.875], ["La", "16h", 0, 0.0124, 0.3424], ["Si", "16h", 0, 0.1266, 0.0977], ["O", "8e", 0, 0.25, 0.1435], ["O", "16h", 0, 0.0264, 0.1742], ["O", "32i", 0.1164, 0.11, 0.044], ["S", "4a", 0, 0.75, 0.125], ["S", "4b", 0, 0.25, 0.375], ["S", "16f", 0.3506, 0, 0]], "relaxed_in": "r²SCAN", "starting_structure": "a measured one from the Crystallography Open Database"}, "values": {"host_band_gap_eV": 4.43, "stable_charges": [3, 1, -3], "further_charges_may_be_stable": true, "transition_levels": [{"charges": "+3/+1", "above_valence_band_eV": null, "below_conduction_band_eV": null}, {"charges": "+1/-3", "above_valence_band_eV": 1.49, "below_conduction_band_eV": 2.94}]}, "ground_state": {"method": "r²SCAN", "program": "our DFT code", "energy_above_hull_meV_per_atom": 0, "magnetic_order": "none"}, "notes_on_the_results": {"notes": ["Charges from +3 to −3 were calculated, in a supercell of 64 atoms whose images lie 11.2 Å apart. There, at one mean-value k-point, away from Γ, VASP relaxed 50 defect structures with PBEsol, and then, with r²SCAN, the best at each charge that the defect held. A relaxation stops, often at its first step in the second functional, once it is predicted to gain under 4 meV more in the first or 8 meV in the second, and that gain is counted. One that runs out of steps may have up to 50 meV left. The size correction (after Kumagai and Oba) uses a static permittivity of 17.3 to 18.4 by axis. Of two sites it is on the one that is lowest at a charge of −3, by 0.99 eV in PBEsol. Its other charges were started only there, and on another site its levels may differ.", "VASP then ran DD-RSH-CAM on seven of the defect's structures and on the perfect cell, with the atoms held. Those are the states that were stable in r²SCAN or might become so, and the hybrid hasn't tested any other charge. The valence-band top is the perfect cell's highest level, moved by r²SCAN's step from its k-point to the true top, and the gap of 4.4 eV is DD-RSH-CAM's by our DFT code. DD-RSH-CAM's share of exact exchange falls from 100% at short range to 21% at long range, which is the inverse of the crystal's electronic permittivity, and is half way between at 0.4 Å.", "A hybrid can put a charge's structures and spins in another order than r²SCAN does, and tends to favour bonds between anions. So any other one that r²SCAN had relaxed was to be repeated too, if by r²SCAN's differences of energy it would come within 0.2 eV of being stable in DD-RSH-CAM, or within 0.8 eV where it has more such bonds than r²SCAN's choice. That added one run, at a charge of +1, but that changes none of the stable states.", "As the Fermi level rises through the gap, the defect's charge goes from +3 to +1, then −3. (+1/−3) lies 1.49 eV above the valence-band top and 2.94 eV below the conduction-band bottom. It takes more than one electron at once (negative U), and there the charge 0 lies 0.48 eV higher, −1 lies 0.06 eV higher and −2 lies 0.24 eV higher.", "At a charge of −3, its 3 nearest O (at first 2.44 to 2.56 Å away) move by 0.2 to 0.4 Å outwards, and its 3 nearest S (at first 2.92 Å away) move about 0.15 Å outwards. At a charge of +1, one S atom nearby moves 2.6 Å, into the empty site, and then has 2 S at 2.10 Å. At a charge of +3, one S atom nearby moves 1.8 Å, and then has 2 S at 2.06 to 2.11 Å, while one other S atom moves 1.0 Å away from the site, and 5 atoms have between them formed 3 S–S bonds of 2.06 to 2.11 Å.", "With self-interaction taken out, the study in r²SCAN traps a hole 1.24 eV from the valence-band top, at a charge of −2. Methods can differ by half an eV or more on such a carrier, even on one structure.", "Where this defect's charge is +3, +2 or +1, an atom has left its site, or a carrier lies some way off, so the defect has no clear centre. The size correction's point charge is then put at whichever of several places, among the defect's parts, makes the correction largest. One point charge describes so extended a defect only roughly, so those energies and their levels are less sure.", "In the study in r²SCAN, the last hole at a charge of +3 is bound hardly more deeply, if at all, than one that traps itself in the perfect crystal, which gains 0.75 eV with its self-interaction avoided. So it may belong or pass to the host, and that charge may not be stable. In our tests on nine oxides of Zn, Cd or main-group metals, DD-RSH-CAM's gap was always wider than the measured one, by 0.7 eV on average. So this gap may be too wide, and levels may lie nearer one edge or both than is given.", "At one or more charges, the potentials at the distant atoms, on which the correction for the supercell's size is aligned, disagree among themselves. So that correction is unusually uncertain there, and the values that it's likeliest to spoil aren't given."], "on_the_method": {"known_error": "This sort of defect wasn't checked systematically, but donors' levels deeper than 0.1 eV were 0.4 eV from measured ones on average, and anion vacancies' 0.2 eV."}}, "run_times": {"this_property": ["Our DFT code, r²SCAN DFPT permittivity and Born charges with their ground state (64 atoms, 16 k-points, further k-points of its own for the field's response): 81 s on 16 vCPUs (AMD EPYC).", "Our DFT code, RPA@r²SCAN dielectric matrix at one q-point with its ground state (64 atoms, 1 k-point, 4,454 empty bands, 100 eV screening cutoff): 14 min on 16 vCPUs (Intel Xeon).", "Our DFT code, DD-RSH-CAM single point (64 atoms, 2×2×2 k-mesh): 6.0 min on 32 vCPUs (Intel Xeon).", "Our DFT code, DD-RSH-CAM's screened stand-in single point with band energies (64 atoms, 2×2×2 k-mesh, bands at 1 k-point): 9.5 min on 32 vCPUs (Intel Xeon).", "Our DFT code, r²SCAN single point (64 atoms, 2×2×2 k-mesh): 18 s on 4 vCPUs (AMD EPYC 9R45).", "Our DFT code, HSE06 single point with band energies (64 atoms, 2×2×2 k-mesh, bands at 1 k-point): 7.5 min on 32 vCPUs (Intel Xeon).", "Our DFT code, r²SCAN single point with band energies (64 atoms, 16 k-points, bands at 4 k-points): 15 s on 16 vCPUs (Intel Xeon).", "Our DFT code, r²SCAN DFPT Γ-point phonons, permittivity and Born charges with their ground state (64 atoms, 16 k-points, further k-points of its own for the field's response): 5.3 min on 16 vCPUs (AMD EPYC).", "pydefect, finite-size charge corrections, 71 runs: 1 to 4 s each on 4 vCPUs, summing to 2.6 min.", "Its runs, timed or not, include those on the perfect crystal, and the semilocal search for the defect's structures."]}}